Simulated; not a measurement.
{"formula": "Pd2PbBi", "space_group": "Cm", "property": "orbital make-up of the electronic states", "method": {"name": "r²SCAN, with Löwdin's projections of the states", "program": "our DFT code", "known_error": "In our tests on 61 crystals, our DFT code and VASP agreed within 0.05 eV on a centre and 1 point on a share nine times in ten, but another choice of orbitals often changes a share by 10 to 60% of itself, and typically moves a centre by 0.1 eV, or by 0.3 for an early metal's d and 0.7 for a metal's p."}, "notes": ["Our DFT code projects the states on free atoms' orbitals, made orthogonal by Löwdin's method, and our own script averages over energy, so counts and shares are approximate.", "A shell's centre is the mean energy of the middle 80% of its filled states, over all its element's atoms, and its marks are the means around their 10% and 90% points. Its count includes its share of the bonds, so a formally empty shell has one too.", "Energies are from the Fermi level, and states are counted down to −12 eV, or −17 for Pb 6s, Pb 6p, Bi 6s and Bi 6p. A shell may have gaps between its marks, so its centre is a mean and needn't be a level. Weight in a distant band can pull a mark far out, and the centre too.", "Densities of states are of both spins, and are converged to about 5%, except beside narrow peaks and in dips. Those at the Fermi level are averaged over about 0.1 eV, so beside a steep edge they take in its tail.", "The rest of the states lies in shells that aren't named, such as most elements' outer s, or in no orbital, as between the atoms. Most metals' empty p shells aren't projected on, so their neighbours' counts and shares take in part of that weight.", "These states are calculated without spin–orbit coupling, which would split Bi 6p and Pb 6p."], "caution": "The crystal's structure or ground state is in some doubt; see the notes after the results.", "structure": {"cell": {"a": 7.271, "b": 8.727, "c": 5.625, "beta": 108.38}, "sites": [["Pd", "2a", 0, 0, 0], ["Pd", "2a", 0.4081, 0, 0.9884], ["Pd", "4b", 0.0466, 0.2566, 0.3382], ["Pb", "2a", 0.3189, 0, 0.4573], ["Pb", "2a", 0.8335, 0, 0.455], ["Bi", "4b", 0.1814, 0.2751, 0.8926]], "relaxed_in": "r²SCAN", "starting_structure": "a calculated one from the Materials Project"}, "values": {"filled_shells": {"Pd 4d": {"electrons_per_atom": 9.4, "centre_eV": -2.9, "lower_mark_eV": -4.4, "upper_mark_eV": -1.5}, "Pb 6s": {"electrons_per_atom": 1.7, "centre_eV": -8.34, "lower_mark_eV": -9.8, "upper_mark_eV": -1.9}, "Pb 6p": {"electrons_per_atom": 2.3, "centre_eV": -3.13, "lower_mark_eV": -6.7, "upper_mark_eV": -0.6}, "Bi 6s": {"electrons_per_atom": 1.8, "centre_eV": -10.9, "lower_mark_eV": -12.3, "upper_mark_eV": -3.8}, "Bi 6p": {"electrons_per_atom": 3.0, "centre_eV": -3.33, "lower_mark_eV": -6.0, "upper_mark_eV": -0.6}}, "states_at_the_fermi_level_per_eV_per_atom": 0.34, "mean_states_per_eV_per_atom_in_ranges_from_the_fermi_level": {"−1.5 to 0 eV": 0.54, "−0.3 to 0 eV": 0.38, "0 to 0.3 eV": 0.35, "0 to 1.5 eV": 0.37}, "shares_at_the_fermi_level_percent": {"Bi 6p": 30, "Pd 4d": 29, "Pb 6p": 25, "Bi 6s": 4, "Pb 6s": 4, "the rest": 8}, "states_at_the_fermi_level_per_eV_per_atom_of_its_element": {"Pd 4d": 0.2, "Pb 6s": 0.054, "Pb 6p": 0.34, "Bi 6s": 0.055, "Bi 6p": 0.42}}, "ground_state": {"method": "r²SCAN", "program": "our DFT code", "energy_above_hull_meV_per_atom": 15, "magnetic_order": "none"}, "notes_on_the_results": {"notes": ["Within 1.5 eV of the Fermi level the density of states, per eV and atom and averaged over about 0.1 eV, is highest (0.93) at the lower end of that range. Within 1.5 eV of the Fermi level it is lowest (0.34) at +0.30 eV.", "The remaining notes are on the crystal's structure and ground state.", "The crystal lies 15 meV per atom above another structure of this formula, one built by analogy with a form of Pd₂SnBi, in space group Pmmn."]}, "run_times": {"this_property": ["Our DFT code, r²SCAN single point with density of states (8 atoms, 7×7×7 k-mesh, 12×12×12 k-mesh for the density of states): 57 s on 16 vCPUs (AMD EPYC)."]}}